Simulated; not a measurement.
{"material": "amorphous SiO₂/largely crystalline HfO₂ with an oxide layer of Tb, at 10.9×10¹⁴ cations/cm²", "family": "thinner and thicker dipole layers between amorphous silica and largely crystalline hafnia", "design": {"dopant": "Tb", "codopant": null, "share": 50, "cations": 12}, "added_cations_1e14_per_cm2": {"Tb": 10.88}, "method": "Learned potentials made this structure. NEP89 quenched the two films, and PET-MAD relaxed them, and then, with every mass set to 25 u, melted the middle of the stack at 5000 K, held it at 3200 K for 4.5 ps, cooled it to 1400 K in 9 ps and then to 100 K, and relaxed it. r²SCAN in our DFT code at 500 eV (PAW, Γ point, dipole correction) then relaxed it for up to 12 steps, towards 0.12 eV/Å. Atoms tagged 0 stayed where the potentials put them, and those tagged 2 moved as one body. The undoped stacks' and crystalline oxides' values were calculated beforehand in our DFT code, with the same PAW files. A threshold shift is the vacuum step of a blank, which is the same stack with a layer of HfO₂, less this stack's. The learned potential is poor for open 4f shells, so it melted Y in place of Tb, and only the DFT relaxation tells the two apart. There Tb is trivalent, with its 4f electrons held in the core, so their levels are left out of the gap. The blank's layer has as many cations as this one. What HSE06 adds to the blank is taken from a blank with eight. No cell was tested for whether bonds still join the silica to the hafnia.", "check_against_measurements": "At this dose the method failed its check. With La, Al and Y, mean shifts from the blank were 0.37 V off, where predicting no shift gives 0.29, though the three came out in the measured order. From the stack with no layer, which wasn't the check's zero, they were 0.20 V off. The measured values were interpolated or scaled from other doses, and the other elements and quantities are unchecked at this one. No measured shift was compared for Tb.", "limits": "There is no silicon channel, gate metal or fixed charge, and the layer was put at the interface by hand. The potentials have no explicit long-range electrostatics. PET-MAD's energies favour large dipoles more than r²SCAN's do, so it probably exaggerates differences between layers. The slab's free faces can set its gap. The melt's height is fixed by an assumed volume for each oxide, which the added thickness mostly repeats.", "note": "This is one small glass. Its step scatters from glass to glass by 0.6 to 1.2 V, depending on the layer, so only the mean of many is a prediction. A state's shares are as our DFT code divides it among the atoms, and another division would give other shares.", "caution": "Some of these results are doubtful; see the notes after them.", "zero_of_the_shifts": "The blank only adds HfO₂ to HfO₂, which should shift nothing, yet its vacuum step lies 0.41 ± 0.05 V from that of the stack with no layer, for an unknown cause. So the zero of these shifts is unsure by about that much, and those from the blank were mostly more negative than the measured ones.", "threshold_shift_of_all_cells_V": {"mean": -0.633, "standard_error": 0.089, "cells": 128, "mean_from_the_stack_with_no_layer": -0.223}, "r2SCAN": {"vacuum_step_hafnia_less_silica_eV": -1.364, "slab_gap_eV": 4.006, "highest_filled_state_shares": {"O": 0.95, "Si": 0.0, "Hf": 0.01, "Tb": 0.04}, "lowest_empty_state_shares": {"O": 0.4, "Si": 0.0, "Hf": 0.6, "Tb": 0.0}, "threshold_shift_V": -0.574, "largest_force_left_eV_per_angstrom": 0.096, "dopants": {"Tb": {"effective_coordination_number": 5.11, "oxygen_bond_angstrom": 2.258, "share_of_its_oxygens_on_Si": 0.26, "share_of_its_oxygens_on_Hf": 0.51}}, "Si_O_Si_bridges": 44, "oxygens_on_one_Si": 8, "O_O_bonds": 0}, "structure_from_the_learned_potentials": {"cell_angstrom": [10.5, 10.5, 31.0], "elements": "O O Si O O O O Si O O O Si O O O Si O Si Si O O O O O O O Si O Si Si O O O Si O O Si O Si O Si O O O O Si O O Si O Si O O O O Si O O Si O O Si Si O O Si Si O Si Si O O O Hf O Hf O Hf Hf Hf Hf Hf O O O O O Hf O O O O O O O Hf O Hf O Hf O Hf O O Hf O Hf O Hf O O O Hf O O O O Hf O O O O O Hf O Hf Hf O O O Hf O Hf O O O O Hf O Hf O O O O O O Tb O Tb O O O Tb Tb O O O O Tb O Tb O O Tb Tb Tb O Tb O Tb O O Tb O", "tags": "011101100111100111110100110110010101000001100110000011000111101100001101111222121222221211121211222122211122121111222122121211211211111122222121111111111111111111111111111111", "positions_angstrom": [[8.967, 6.445, 8.405], [10.233, 10.349, 12.943], [9.016, 4.687, 12.05], [5.033, 6.82, 9.929], [9.405, 0.626, 8.292], [8.061, 5.918, 12.602], [9.148, 4.886, 10.464], [9.169, 3.607, 6.536], [5.308, 5.463, 5.578], [9.368, 5.439, 15.39], [8.366, 8.608, 12.823], [7.58, 7.372, 12.106], [3.528, 7.778, 11.859], [7.286, 8.563, 8.169], [1.901, 3.538, 7.818], [0.957, 0.402, 11.998], [8.58, 10.407, 10.792], [2.057, 4.363, 9.212], [9.727, 10.3, 9.629], [2.845, 9.472, 9.917], [4.008, 9.13, 7.658], [3.652, 4.696, 9.339], [6.119, 5.39, 8.01], [0.86, 5.498, 9.079], [4.65, 10.269, 11.585], [7.784, 0.751, 13.034], [3.455, 10.267, 8.654], [7.535, 7.448, 15.332], [3.336, 9.313, 11.452], [6.698, 5.622, 6.459], [3.082, 10.198, 5.496], [0.541, 0.323, 10.429], [2.336, 0.606, 7.83], [8.714, 10.104, 12.377], [7.866, 4.524, 6.111], [1.317, 1.877, 12.458], [9.377, 0.523, 6.665], [7.292, 7.122, 6.103], [1.704, 3.716, 6.216], [3.676, 7.601, 5.363], [1.979, 0.696, 6.235], [2.148, 9.886, 12.393], [6.013, 7.607, 12.325], [3.804, 6.419, 7.542], [4.608, 0.813, 9.176], [2.384, 3.027, 11.988], [6.302, 1.787, 10.994], [8.884, 2.026, 6.212], [8.414, 7.812, 9.08], [9.402, 3.874, 8.122], [4.685, 5.792, 8.734], [0.396, 0.261, 6.087], [1.741, 3.622, 10.612], [10.407, 4.747, 12.776], [2.661, 4.949, 5.653], [9.754, 5.168, 9.027], [0.123, 4.007, 5.854], [8.225, 3.256, 12.205], [7.106, 2.123, 12.356], [4.712, 5.356, 12.125], [7.842, 7.512, 10.528], [7.172, 8.71, 6.535], [7.82, 5.902, 15.641], [3.75, 2.233, 11.452], [8.358, 9.813, 6.166], [4.127, 9.036, 6.042], [3.829, 6.07, 5.96], [2.122, 2.226, 5.659], [4.812, 6.806, 11.552], [4.806, 1.193, 10.779], [5.762, 9.239, 5.869], [9.758, 8.741, 9.217], [4.598, 6.624, 16.73], [7.359, 3.229, 20.427], [0.278, 1.761, 21.825], [3.838, 9.449, 24.103], [0.336, 5.568, 25.583], [2.085, 1.612, 25.206], [3.914, 8.422, 20.312], [7.333, 4.205, 24.113], [5.449, 5.77, 21.502], [2.086, 6.864, 25.211], [9.076, 5.615, 23.631], [7.338, 8.012, 25.637], [9.074, 0.364, 23.619], [0.336, 8.01, 25.633], [3.823, 9.737, 21.998], [0.335, 4.202, 24.108], [7.366, 9.715, 21.924], [0.481, 9.642, 17.803], [5.753, 2.053, 19.894], [5.588, 8.334, 23.822], [2.028, 4.075, 20.161], [2.085, 5.614, 23.627], [0.384, 6.663, 18.319], [2.285, 0.068, 18.21], [7.333, 2.76, 25.635], [7.335, 9.451, 24.103], [9.082, 3.088, 23.819], [9.315, 5.776, 21.522], [9.085, 8.334, 23.819], [0.334, 9.45, 24.104], [7.33, 0.318, 25.577], [7.684, 5.598, 17.293], [7.281, 8.735, 20.031], [0.219, 9.719, 21.958], [9.081, 1.614, 25.205], [5.584, 3.088, 23.821], [1.902, 0.451, 21.5], [5.587, 5.616, 23.629], [3.61, 1.713, 21.306], [3.575, 4.356, 18.152], [0.29, 3.031, 20.203], [7.33, 1.875, 17.473], [3.837, 0.315, 25.576], [2.087, 3.085, 23.816], [0.336, 2.758, 25.628], [9.067, 0.555, 21.556], [5.583, 0.365, 23.617], [3.836, 8.009, 25.633], [7.333, 4.732, 21.912], [2.086, 8.335, 23.819], [3.815, 6.985, 21.88], [5.587, 6.864, 25.215], [1.316, 1.271, 19.638], [3.92, 3.267, 19.826], [5.583, 1.61, 25.206], [8.605, 7.275, 20.405], [3.959, 4.409, 21.812], [0.327, 0.317, 25.576], [5.42, 0.772, 21.58], [5.72, 4.524, 19.814], [2.178, 5.76, 21.384], [1.922, 0.75, 16.316], [9.127, 4.473, 19.944], [0.317, 4.42, 21.972], [7.332, 5.568, 25.593], [9.084, 6.865, 25.215], [3.832, 2.757, 25.635], [3.836, 4.201, 24.11], [2.083, 0.362, 23.623], [4.488, 3.352, 15.845], [3.835, 5.567, 25.585], [0.518, 6.886, 21.415], [6.612, 4.947, 15.091], [3.607, 1.705, 18.356], [2.447, 6.546, 17.393], [7.258, 1.869, 21.907], [5.601, 0.563, 18.105], [8.91, 1.964, 20.006], [9.172, 0.367, 15.854], [5.491, 9.946, 20.101], [9.368, 0.956, 17.972], [5.558, 4.761, 17.206], [1.466, 4.824, 16.294], [9.006, 9.932, 19.807], [1.388, 7.624, 15.442], [3.826, 9.244, 18.158], [5.936, 8.323, 16.413], [2.114, 9.45, 20.093], [0.52, 9.674, 15.554], [5.773, 7.341, 20.271], [2.662, 3.916, 13.301], [7.225, 1.297, 15.351], [9.848, 4.99, 17.589], [0.147, 8.305, 19.718], [0.053, 2.941, 18.09], [2.581, 2.955, 16.664], [6.139, 2.435, 13.588], [0.852, 5.7, 14.43], [6.98, 9.155, 18.125], [2.768, 6.836, 19.654], [4.904, 4.16, 13.873], [5.755, 10.453, 15.973]]}, "structure_after_r2SCAN": {"cell_angstrom": [10.5, 10.5, 31.0], "elements": "O O Si O O O O Si O O O Si O O O Si O Si Si O O O O O O O Si O Si Si O O O Si O O Si O Si O Si O O O O Si O O Si O Si O O O O Si O O Si O O Si Si O O Si Si O Si Si O O O Hf O Hf O Hf Hf Hf Hf Hf O O O O O Hf O O O O O O O Hf O Hf O Hf O Hf O O Hf O Hf O Hf O O O Hf O O O O Hf O O O O O Hf O Hf Hf O O O Hf O Hf O O O O Hf O Hf O O O O O O Tb O Tb O O O Tb Tb O O O O Tb O Tb O O Tb Tb Tb O Tb O Tb O O Tb O", "tags": "011101100111100111110100110110010101000001100110000011000111101100001101111222121222221211121211222122211122121111222122121211211211111122222121111111111111111111111111111111", "positions_angstrom": [[8.967, 6.445, 8.405], [10.173, 10.317, 12.943], [8.924, 4.616, 12.018], [5.03, 6.801, 9.941], [9.405, 0.626, 8.292], [8.011, 5.872, 12.577], [9.114, 4.853, 10.445], [9.169, 3.607, 6.536], [5.308, 5.463, 5.578], [9.087, 5.242, 15.403], [8.352, 8.561, 12.819], [7.551, 7.333, 12.093], [3.51, 7.761, 11.852], [7.286, 8.563, 8.169], [1.901, 3.538, 7.818], [0.912, 0.346, 12.009], [8.549, 10.389, 10.782], [2.047, 4.359, 9.206], [9.71, 10.295, 9.628], [2.836, 9.467, 9.908], [4.008, 9.13, 7.658], [3.637, 4.704, 9.347], [6.119, 5.39, 8.01], [0.86, 5.498, 9.079], [4.587, 10.279, 11.613], [7.701, 0.679, 13.027], [3.455, 10.267, 8.654], [7.237, 7.242, 15.293], [3.302, 9.292, 11.449], [6.698, 5.622, 6.459], [3.082, 10.198, 5.496], [0.518, 0.303, 10.436], [2.336, 0.606, 7.83], [8.664, 10.066, 12.365], [7.866, 4.524, 6.111], [1.271, 1.822, 12.457], [9.377, 0.523, 6.665], [7.292, 7.122, 6.103], [1.704, 3.716, 6.216], [3.676, 7.601, 5.363], [1.979, 0.696, 6.235], [2.09, 9.818, 12.383], [5.991, 7.603, 12.307], [3.804, 6.419, 7.542], [4.608, 0.813, 9.176], [2.286, 2.996, 11.956], [6.25, 1.758, 10.988], [8.884, 2.026, 6.212], [8.414, 7.812, 9.08], [9.402, 3.874, 8.122], [4.685, 5.792, 8.734], [0.396, 0.261, 6.087], [1.683, 3.556, 10.558], [10.306, 4.576, 12.754], [2.661, 4.949, 5.653], [9.754, 5.168, 9.027], [0.123, 4.007, 5.854], [8.104, 3.211, 12.186], [7.024, 2.057, 12.371], [4.675, 5.344, 12.163], [7.838, 7.494, 10.522], [7.172, 8.71, 6.535], [7.542, 5.71, 15.653], [3.706, 2.248, 11.469], [8.358, 9.813, 6.166], [4.127, 9.036, 6.042], [3.829, 6.07, 5.96], [2.122, 2.226, 5.659], [4.79, 6.782, 11.562], [4.752, 1.19, 10.785], [5.762, 9.239, 5.869], [9.754, 8.737, 9.218], [4.267, 6.292, 16.7], [6.945, 2.94, 20.481], [-0.139, 1.472, 21.868], [3.398, 9.164, 24.138], [-0.104, 5.283, 25.618], [1.645, 1.327, 25.242], [3.501, 8.118, 20.374], [6.894, 3.92, 24.148], [5.026, 5.477, 21.548], [1.646, 6.58, 25.246], [8.636, 5.33, 23.667], [6.898, 7.728, 25.673], [8.634, 0.079, 23.655], [-0.104, 7.725, 25.669], [3.409, 9.444, 22.04], [-0.104, 3.917, 24.144], [6.916, 9.435, 21.95], [0.076, 9.376, 17.826], [5.345, 1.763, 19.934], [5.149, 8.049, 23.858], [1.617, 3.778, 20.174], [1.645, 5.329, 23.663], [0.021, 6.396, 18.368], [1.886, -0.238, 18.248], [6.893, 2.475, 25.671], [6.895, 9.166, 24.138], [8.642, 2.803, 23.855], [8.89, 5.484, 21.556], [8.645, 8.05, 23.854], [-0.105, 9.165, 24.14], [6.89, 0.033, 25.613], [7.368, 5.436, 17.301], [6.852, 8.452, 20.06], [-0.218, 9.426, 21.986], [8.642, 1.329, 25.241], [5.144, 2.803, 23.857], [1.478, 0.164, 21.536], [5.147, 5.332, 23.665], [3.184, 1.407, 21.324], [3.242, 4.042, 18.172], [-0.123, 2.739, 20.238], [6.923, 1.62, 17.487], [3.397, 0.03, 25.611], [1.647, 2.8, 23.852], [-0.104, 2.473, 25.664], [8.646, 0.268, 21.593], [5.143, 0.08, 23.653], [3.396, 7.724, 25.669], [6.91, 4.445, 21.96], [1.646, 8.05, 23.854], [3.384, 6.687, 21.941], [5.147, 6.579, 25.251], [0.868, 0.954, 19.674], [3.527, 2.984, 19.861], [5.144, 1.326, 25.241], [8.178, 7.01, 20.487], [3.535, 4.113, 21.841], [-0.112, 0.032, 25.611], [5.004, 0.47, 21.607], [5.317, 4.245, 19.861], [1.751, 5.454, 21.421], [1.591, 0.445, 16.349], [8.715, 4.2, 19.972], [-0.109, 4.124, 22.005], [6.893, 5.283, 25.629], [8.645, 6.58, 25.25], [3.393, 2.472, 25.671], [3.396, 3.916, 24.145], [1.643, 0.077, 23.658], [4.204, 3.082, 15.822], [3.396, 5.282, 25.62], [0.1, 6.58, 21.442], [6.364, 4.721, 15.118], [3.194, 1.397, 18.404], [2.128, 6.296, 17.458], [6.832, 1.589, 21.958], [5.2, 0.277, 18.103], [8.494, 1.684, 20.063], [8.81, 0.134, 15.861], [5.054, 9.656, 20.114], [8.98, 0.676, 18.016], [5.263, 4.465, 17.232], [1.137, 4.547, 16.363], [8.566, 9.656, 19.834], [1.1, 7.394, 15.539], [3.383, 8.889, 18.18], [5.582, 8.032, 16.388], [1.712, 9.158, 20.137], [0.17, 9.426, 15.59], [5.363, 7.06, 20.35], [2.498, 3.925, 13.251], [6.863, 1.036, 15.352], [9.513, 4.721, 17.604], [-0.277, 8.034, 19.772], [-0.358, 2.639, 18.134], [2.284, 2.663, 16.66], [6.01, 2.309, 13.578], [0.631, 5.492, 14.493], [6.554, 8.867, 18.147], [2.383, 6.515, 19.714], [4.701, 4.001, 13.857], [5.37, 10.175, 15.959]]}, "notes_on_the_results": {"known_limit": "Where our DFT code holds a lanthanide's 4f shell in the core, it uses pslibrary's PAW files with an added f projector. That projector was set by agreement with VASP, so a repeat in VASP isn't wholly independent. "}, "run_times": ["melt and quench of 2 cells with the learned potential PET-MAD, 64 runs (174 atoms): 2,714 to 5,619 s each on 4 vCPUs (AMD EPYC, Intel Xeon).", "r²SCAN relaxation in our DFT code, 128 runs (174 atoms): 144 to 793 s each on 16 vCPUs (AMD EPYC, Intel Xeon).", "HSE06 single point in our DFT code, 4 runs (174 atoms): 538 to 1,112 s each on 16 vCPUs (AMD EPYC, Intel Xeon)."]}